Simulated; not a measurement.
{"formula": "Y3Mg3AgAl2", "space_group": "P-62m", "property": "electric field gradients and quadrupole couplings", "method": {"name": "r²SCAN", "program": "dft", "known_error": "In our tests on 74 crystals, 83 quadrupole couplings of various elements lay typically 10% from the measured ones, and within 25% four times in five, though small ones can be far off."}, "notes": ["The gradients are for atoms at rest. Vzz is the tensor's principal value of largest size. A coupling is the size of eQVzz/h, for the isotope's tabulated quadrupole moment Q (Stone, IAEA, INDC(NDS)-0833, 2021)."], "caution": "Some of these results are doubtful; see the notes after them.", "structure": {"cell": {"a": 7.446, "c": 4.418}, "sites": [["Y", "3f", 0.4194, 0, 0], ["Mg", "3g", 0.7576, 0, 0.5], ["Ag", "1a", 0, 0, 0], ["Al", "2d", "1/3", "2/3", 0.5]], "relaxed_in": "r²SCAN", "starting_structure": "a calculated one from the Open Quantum Materials Database"}, "values": {"sites": {"Y": {"Vzz_1e21_V_per_m2": -5.22, "asymmetry": 0.68}, "Mg": {"Vzz_1e21_V_per_m2": -0.07, "asymmetry": 0.66, "isotope": "25Mg", "quadrupole_coupling_size_MHz": 0.342, "highest_NQR_line_MHz": 0.096}, "Ag": {"Vzz_1e21_V_per_m2": 1.05, "asymmetry": 0.0}, "Al": {"Vzz_1e21_V_per_m2": -1.34, "asymmetry": 0.0, "Vzz_axis": "along c", "isotope": "27Al", "quadrupole_coupling_size_MHz": 4.76, "highest_NQR_line_MHz": 1.43}}}, "ground_state": {"method": "r²SCAN", "program": "dft", "energy_above_hull_meV_per_atom": 0, "magnetic_order": "none"}, "notes_on_the_results": {"notes": ["By Löwdin's projections, Al's p orbital along the axis of Vzz holds 1.01 electrons, and the two across it 1.02 each on average. These counts move charge from anions to cations, so they compare only between sites with like neighbours, and to about 0.03 electron. In our tests an imbalance of under 0.2 electron followed the gradient poorly.", "At Y, Mg and Ag, a coarser mesh of k-points may change the gradient by up to a quarter, or by 0.04 × 10²¹ V/m² where it is small."]}, "run_times": {"this_property": ["r²SCAN single point with electric field gradients (9 atoms, 2,299 k-points): 16 s on 16 vCPUs (AMD EPYC).", "r²SCAN single point with electric field gradients (9 atoms, 1,215 k-points): 33 s on 4 vCPUs (AMD EPYC).", "r²SCAN single point (9 atoms, 539 k-points): 23 s on 4 vCPUs (AMD EPYC).", "Together these used 8.0 vCPU-minutes."]}}